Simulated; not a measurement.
{"formula": "Ba2CuTeO6", "space_group": "I4/mmm", "property": "lattice thermal conductivity", "of": {"temperature_K": 600}, "method": {"name": "the phonons' Boltzmann equation with three-phonon, four-phonon and isotope scattering but none by spins, and wave-like tunnelling between branches, on forces from r²SCAN", "program": "The DFT code, phono3py 4.13 and FourPhonon 1.3, with our own scripts for the force constants", "known_error": "In our test of r²SCAN near 300 K on 7 crystals with such strongly damped phonons, it was typically a factor of 1.4 from the measured value, and mostly too low. None of those was a metal or a magnet, or held hydrogen."}, "notes": ["The conductivity is a mean over directions, for the perfect lattice as it is at 0 K, whether or not that survives to this temperature.", "The force constants were fitted to the forces in 44 randomly displaced supercells, with Born charges found by perturbation theory with PBEsol+U, on the crystal as relaxed in that, with a U of 7 eV on Cu.", "The strongest bonds set the cubic forces' share, which says little of a loosely held atom.", "The carriers' medians are weighted by the heat that each mode carries, and that of the free path needn't be the product of the other two. These medians follow whichever modes still carry the heat, so more scattering can raise them.", "Branches are counted from the lowest at each wavevector.", "The phonons' mesh has 810 wavevectors, and a listed mode's share of the heat is that of all its equivalent wavevectors together. The modes nearest Γ also stand for the longer waves that the mesh misses, so their shares, and those of the lowest frequencies, depend on the mesh. The four-phonon rates are sampled at random, so the lifetime and share of a mode that is scattered mostly that way can be far off.", "Tunnelling between branches is in the conductivity, and is left out of the shares of the heat and of the medians.", "The grains' walls are taken to scatter every phonon. The values by axis within one grain have the bulk crystal's tunnelling.", "An element's sites are numbered in the order in which the structure lists them.", "The heat capacity and the diffusivity too are the vibrations' alone.", "Wavevectors q are in the reciprocal axes of the conventional cell.", "The values leave out spin–orbit coupling.", "The remaining notes are on the crystal's structure and ground state.", "A real form can lie above another if it is made at high pressure or temperature. DFT can also misrank two forms, as r²SCAN puts rutile above anatase, and hcp Co above bcc.", "r²SCAN can choose the wrong magnetic order, or give one to a crystal that really has none."], "caution": "Some of these results are doubtful; see the notes after them.", "values": {"conductivity_W_per_m_K": 1.9, "conductivity_by_axis_W_per_m_K": {"a": 2.3, "b": 2.3, "c": 1.2}, "isotopically_pure_conductivity_W_per_m_K": 1.9, "conductivity_in_100_nm_grains_W_per_m_K": 1.7, "conductivity_by_axis_within_one_100_nm_grain_W_per_m_K": {"a": 2.1, "b": 2.1, "c": 1.1}, "frequency_below_which_heat_is_carried_in_100_nm_grains_cm-1": {"50%": 85, "90%": 367}, "percent_of_heat_by_the_lowest_three_branches_in_100_nm_grains": 52, "lattice_thermal_diffusivity_mm2_per_s": 0.67, "isochoric_heat_capacity_MJ_per_m3_K": 2.88, "heat_carriers": {"median_free_path_nm": 4.1, "median_speed_km_per_s": 2.8, "median_lifetime_ps": 1.8, "percent_of_heat_capacity_that_carries_half_the_heat": 1.6}, "frequency_below_which_heat_is_carried_cm-1": {"50%": 78, "90%": 348}, "percent_of_heat_by_frequency_cm-1": {"0 to 100": 61, "100 to 200": 22, "200 to 300": 5, "300 to 400": 4, "400 to 500": 3, "500 to 600": 3, "over 600": 3}, "percent_of_heat_by_branch": {"1": 13, "2": 20, "3": 25, "4": 4, "5": 2, "6": 5, "7 to 30": 31}, "modes_that_carry_the_most_heat": [{"branch": 3, "at": "q = (1/9, 0, 0)", "equivalent_wavevectors": 4, "frequency_cm-1": 41, "speed_km_per_s": 6.0, "lifetime_ps": 14, "percent_of_heat": 8.8}, {"branch": 2, "at": "q = (1/9, 1/9, 0)", "equivalent_wavevectors": 4, "frequency_cm-1": 35, "speed_km_per_s": 3.5, "lifetime_ps": 14, "percent_of_heat": 2.5}, {"branch": 3, "at": "q = (1/9, 0, 1/5)", "equivalent_wavevectors": 8, "frequency_cm-1": 55, "speed_km_per_s": 5.4, "lifetime_ps": 2.6, "percent_of_heat": 2.5}, {"branch": 3, "at": "q = (1/9, 1/9, 1/5)", "equivalent_wavevectors": 8, "frequency_cm-1": 65, "speed_km_per_s": 5.0, "lifetime_ps": 3.5, "percent_of_heat": 2.5}, {"branch": 3, "at": "q = (1/9, 1/9, 0)", "equivalent_wavevectors": 4, "frequency_cm-1": 53, "speed_km_per_s": 5.4, "lifetime_ps": 4.8, "percent_of_heat": 2.1}, {"branch": 2, "at": "q = (1/9, 0, 0)", "equivalent_wavevectors": 4, "frequency_cm-1": 21, "speed_km_per_s": 3.1, "lifetime_ps": 12, "percent_of_heat": 1.9}, {"branch": 3, "at": "q = (0, 0, 1/5)", "equivalent_wavevectors": 2, "frequency_cm-1": 33, "speed_km_per_s": 4.2, "lifetime_ps": 11, "percent_of_heat": 1.9}, {"branch": 2, "at": "q = (1/9, 1/9, 1/5)", "equivalent_wavevectors": 8, "frequency_cm-1": 42, "speed_km_per_s": 3.3, "lifetime_ps": 5.7, "percent_of_heat": 1.7}], "heat_capacity_weighted_anharmonic_linewidth_percent_of_frequency": 7.3, "that_linewidth_without_four_phonon_scattering_percent": 4.6, "cubic_forces_at_classical_thermal_displacements_percent_of_harmonic": 25, "four_phonon_percent_of_heat_carrying_phonons_scattering": 24, "tunnelling_percent_of_conductivity": 21}, "structure": {"cell": {"a": 5.588, "c": 8.729}, "sites": [["Ba", "4d", 0, 0.5, 0.25], ["Cu", "2a", 0, 0, 0], ["Te", "2b", 0, 0, 0.5], ["O", "4e", 0, 0, 0.2813], ["O", "8h", 0.2524, 0.2524, 0]], "relaxed_in": "r²SCAN", "starting_structure": "a measured one from the Crystallography Open Database"}, "ground_state": {"method": "r²SCAN", "program": "dft", "energy_above_hull_meV_per_atom": 7, "magnetic_order": "antiferromagnetic"}, "notes_on_the_results": {"notes": ["The forces are those of the antiferromagnetic state that was calculated, at 0 K. Its spins then have less symmetry than the crystal, so the fit averages the force constants over their domains, and misses the harmonic forces by 1.1%. Heat that the spins carry is left out, and so is their scattering of phonons. That scattering would lower the lattice's part, above all where the spins are disordered. In our test at 300 K, MnF₂, MnO and MnTe, and NiO and Fe₂O₃ with a U, came out at 0.7 to 1.4 times their measured conductivities, but Cr₂O₃ at 3.4 times.", "The conductivity would be 37% higher without four-phonon scattering, and 2% lower in the relaxation-time approximation.", "Our own correction for the longest sound waves, which phono3py's mesh samples poorly, gives 9% of the conductivity.", "Tunnelling isn't calculated again for the mean values without four-phonon scattering, with one isotope of each element and in grains, but is held at 0.41 W/(m K).", "By the fitted force constants, the lowest optical mode at Γ is 39 cm⁻¹, moving the atoms mostly perpendicular to c, with 100% of its kinetic energy on O (100% on O2); and the lowest mode of the waves that double the cell, at q = (1/2, 0, 1/2), is 75 cm⁻¹, moving the atoms mostly along c, with 71% of its kinetic energy on Ba, 19% on Te and 10% on O. Under 40 cm⁻¹ the fit can be off by tens of cm⁻¹, and can hide a weak instability. But a separate calculation by frozen waves gave 51 cm⁻¹ for the lowest optical mode at Γ. So at least one of the two calculations is off there, and the conductivity may be too.", "At 600 K its phonons are strongly damped. Heat then also shifts their frequencies, which is left out, and can change the value by a third or more.", "A separate calculation of its harmonic spectrum, by frozen waves, found no imaginary mode at its own wavevectors.", "The remaining notes are on the crystal's structure and ground state.", "The crystal's relaxation began in space group I4/m with 10 atoms in the primitive cell, and ended within 0.03 Å of the higher symmetry of space group I4/mmm.", "The crystal lies 7 meV per atom above another structure of this formula, one from the Materials Project in space group P-1.", "Without a U, the gap in r²SCAN of a compound with moments on an open d shell can be several times too narrow."]}, "run_times": {"this_property": ["Drawing of randomly displaced supercells: 1 s on 4 vCPUs (AMD EPYC).", "r²SCAN single point, 48 runs (spin-polarised): from 24 s (60 atoms, 2×2×2 k-mesh) to 89 s (100 atoms, 12 k-points) on 16 vCPUs (AMD EPYC), summing to 38 min.", "PBEsol+U single point, 4 runs (20 atoms, spin-polarised): from 13 s (30 k-points, light settings) to 20 s (32 k-points) on 4 vCPUs (AMD EPYC), summing to 65 s.", "PBEsol+U single point (20 atoms, 240 k-points, spin-polarised): 22 s on 16 vCPUs (AMD EPYC).", "PBEsol+U search for the lowest filling of the orbitals, 2 runs (20 atoms, 8 k-points, spin-polarised, light settings): 7 to 11 s each on 4 vCPUs (AMD EPYC).", "PBEsol+U relaxation, 2 runs (20 atoms, spin-polarised): 17 s (150 k-points, 2 steps) and 28 s (72 k-points, 7 steps) on 16 vCPUs (AMD EPYC).", "PBEsol+U single point with band energies, 3 runs (20 atoms, 150 k-points, spin-polarised): from 14 s (bands at 45 k-points) to 34 s (bands at 169 k-points) on 16 vCPUs (AMD EPYC), summing to 64 s.", "PBEsol+U DFPT permittivity and Born charges with their ground state (20 atoms, 96 k-points, 384-point k-mesh for the field's response in a reduced basis, spin-polarised): 8.2 min on 16 vCPUs (AMD EPYC).", "phono3py and FourPhonon, phonon Boltzmann transport with three-phonon scattering and randomly sampled four-phonon processes, after a fit of force constants to given forces (10 atoms, 810 three-phonon q-points): 2.0 min on 16 vCPUs (Intel Xeon).", "Together these used 14 vCPU-hours."]}}